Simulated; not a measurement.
{"formula": "SrPdSb2", "space_group": "Cmcm", "property": "plasma frequency and Fermi velocity", "method": {"name": "r²SCAN+rVV10", "program": "The DFT code and BoltzTraP2 26.3.1", "known_error": "In our tests on 28 metals, its plasma frequencies missed the measured ones by 13% in the median and were mostly too high, most of all in the magnets Fe and FeSn, at 1.7 and 2.6 times the measured."}, "notes": ["BoltzTraP2 interpolated the bands from 1167 irreducible k-points. The sums over the Fermi surface are at 300 K, without spin–orbit coupling. The plasma frequency is Drude's, unscreened. All electrons are taken to have one mean free path λ, which isn't calculated. Correlations that make electrons heavier are left out."], "structure": {"cell": {"a": 4.649, "b": 18.367, "c": 4.981}, "sites": [["Sr", "4c", 0, 0.1063, 0.25], ["Pd", "4c", 0, 0.3179, 0.25], ["Sb", "4c", 0, 0.4608, 0.25], ["Sb", "4c", 0, 0.7456, 0.25]], "relaxed_in": "r²SCAN+rVV10", "starting_structure": "a calculated one from the Alexandria database"}, "values": {"plasma_frequency_eV": 4.45, "rms_fermi_velocity_1e5_m_per_s": 7.8, "resistivity_times_mean_free_path_1e-16_ohm_m2": 20.4, "lowest_plasma_frequency_eV": 2.55, "highest_plasma_frequency_eV": 5.73, "resistivity_times_mean_free_path_along_best_axis_1e-16_ohm_m2": 13.6, "resistivity_times_mean_free_path_along_worst_axis_1e-16_ohm_m2": 46.3}, "ground_state": {"method": "r²SCAN+rVV10", "program": "dft", "energy_above_hull_meV_per_atom": 18, "magnetic_order": "none"}, "notes_on_the_results": {"notes": ["The plasma frequency is 5.73 eV along c, 4.47 along a and 2.55 along b, with a root mean square of 4.45. On their own k-mesh, these sums have 0.33 states per eV and atom at the Fermi level.", "The resistivity times λ is 13.6 × 10⁻¹⁶ Ω m² along c, 19.3 along a and 46.3 along b, with a harmonic mean of 20.4."]}, "run_times": {"this_property": ["r²SCAN+rVV10 single point with band energies, 7 runs (8 atoms, 216 k-points): from 10 s (bands at 79 k-points) to 28 s (bands at 1,167 k-points) on 16 vCPUs (AMD EPYC), summing to 1.8 min.", "BoltzTraP2, band interpolation and Boltzmann transport, 4 runs (8 atoms, 5 bands): from 5 s (79 irreducible k-points) to 10 s (1,167 irreducible k-points) on 4 vCPUs (Intel Xeon), summing to 26 s.", "Together these used 30 vCPU-minutes."]}}